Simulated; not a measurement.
{"formula": "Sr3Ir4Zn2", "space_group": "C2/m", "property": "optical response and colour of a metal", "method": {"name": "r²SCAN", "program": "dft", "known_error": "In our tests on 21 metals, its reflectance near 633 nm missed the measured one by 4 percentage points in the median, but by 19 to 28 in copper, TiN and AuAl₂, and in an earlier test by 38 in VN."}, "notes": ["The spectrum is that of independent particles, without local fields or spin–orbit coupling. The free electrons' damping isn't calculated, but taken as 0.1 eV. The transitions between bands are smeared by 0.1 eV, and their lifetimes, which would smooth peaks and dips, are left out.", "A reflectance is a flat surface's at normal incidence, and the colour is that of its mirror reflection in daylight. They and ε are means over polarisations. The film is free-standing and has that mean ε, and the sunlight is AM1.5G. The sphere is far smaller than the wavelength, and a value for a range is a mean over photon energy.", "The lowest plasmon is taken as the first energy at which ε₁ rises through zero with an ε₂ under 2, or under 5 if that zero is sharp. The strongest peak of energy loss can lie far higher. Over 8 eV ε₁ often grazes zero, so the plasmon can be many eV wide, and another zero could have counted. Its energy hasn't been tested against measurement."], "caution": "The crystal's structure or ground state is in some doubt; see the notes after the results.", "values": {"unscreened_plasma_energy_of_free_electrons_eV": 2.23, "least_unscreened_plasma_energy_over_polarisations_eV": 1.52, "polarisation_of_plasmon_and_onset": "in the direction in which the crystal conducts best", "lowest_plasmon_eV": 11.25, "interband_onset_eV": null, "reflectance_percent": {"450 nm": 43, "550 nm": 46, "633 nm": 45, "650 nm": 45}, "permittivity_at_633_nm": {"ε1": 4.4, "ε2": 17}, "interband_ε2": {"0.5 eV": 42, "0.75 eV": 31, "1 eV": 25, "1.25 eV": 17, "1.5 eV": 14, "2 eV": 16, "3 eV": 12, "5 eV": 6.8}, "colour_CIELAB": {"L*": 73, "a*": -2, "b*": 3, "C*": 3}, "sunlight_absorbed_by_an_opaque_piece_percent": 53, "daylight_through_a_10_nm_film_percent": 29, "width_of_hyperbolic_range_eV": 0.0, "absorption_of_a_small_sphere_in_water_um2_per_um3": {"400 to 700 nm": 15, "700 to 1350 nm": 6.4}, "mean_interband_ε2_from_800_to_2500_nm": 24}, "structure": {"cell": {"a": 11.182, "b": 4.287, "c": 9.972, "beta": 121.2}, "sites": [["Sr", "2a", 0, 0, 0], ["Sr", "4i", 0.1008, 0, 0.3899], ["Ir", "4i", 0.2985, 0, 0.079], ["Ir", "4i", 0.3909, 0, 0.3724], ["Zn", "4i", 0.2284, 0, 0.7808]], "relaxed_in": "r²SCAN", "starting_structure": "a calculated one from the Alexandria database"}, "ground_state": {"method": "r²SCAN", "program": "dft", "energy_above_hull_meV_per_atom": 58, "magnetic_order": "none"}, "notes_on_the_results": {"notes": ["The free electrons' plasma energy is 2.23 eV (2.6 perpendicular to the ab plane, 2.4 along b and 1.5 along a). The plasmon is given for light polarised in the direction in which the crystal conducts best. That polarisation's ε₁ first rises through zero at 1.29 eV, but with an ε₂ of 19 that is too damped to count as a plasmon. The lowest zero that is sharp, or has little loss, is the plasmon at 11.25 eV.", "For light polarised in the direction in which the crystal conducts best, the ε₂ of the transitions between bands is already over 1 at 0.3 eV, the lowest energy that is looked at, so no onset is given. A clear window, in which it stays under 1 just above the plasmon, is looked for only where the plasmon lies under 5 eV.", "At 633 nm, by axis, ε is 2.3 + 26i nearly perpendicular to the ab plane, 3.8 + 16i along b and 7.2 + 8.3i at 3° from a. Depending on the polarisation, the reflectance runs from 33 to 56%, a contrast of 24 points by the unrounded values.", "The absorption of a small sphere of it in water has no strong, clear peak between 0.5 and 5 eV, but rises to 74 μm² per μm³ by 5 eV. The sphere's plasmon needs ε₁ near −3.5 and a small ε₂.", "From 2.04 eV to 5.27 eV, ε₁ is negative for one polarisation and positive for another, and that is the widest of several such stretches. But to count as hyperbolic it has to be larger in size than ε₂ in both, and no such range is 0.05 eV wide. Within that stretch it comes nearest at 4.04 eV, where ε is −4.4 + 8.8i nearly perpendicular to the ab plane and 3.9 + 7.8i at 3° from a.", "The remaining notes are on the crystal's structure and ground state.", "Another structure of this formula, one from OQMD in space group C2/m too but with its atoms arranged differently, lies 58 meV per atom below the crystal."]}, "run_times": {"this_property": ["r²SCAN single point with independent-particle optics (9 atoms, 320 k-points, 80-point k-mesh for the optics, 155 bands, k·p interpolation between the k-points): 3.5 min on 4 vCPUs (Intel Xeon)."]}}